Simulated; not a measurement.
{"material": "amorphous Al₄₅Si₂₈Zr₁₅Sr₁₂ oxide", "family": "silicate glasses and oxynitrides", "design": {"base": "Al", "second": "Zr", "second_percent": 15, "third": "Si", "third_percent": 28, "fourth": "Sr", "fourth_percent": 12, "nitrogen": 0}, "nominal_atomic_percent": {"Al": 16.95, "O": 62.34, "Si": 10.55, "Sr": 4.52, "Zr": 5.65}, "method": "The learned potential PET-MAD-S 1.6 cooled 6 melts of about 100 atoms (starting temperature 3500 to 4000 K) at 78 to 88 K/ps, with its pressure corrected to DFT's, to 45% of their starting temperature, and then to 300 K in a few ps. r²SCAN+rVV10 then relaxed each glass's atoms and volume at 0 K. Springs kept the hot anions from pairing. So fast a quench leaves more disorder than a real glass has, and the composition may really crystallise or unmix. VASP then calculated the cells in r²SCAN+rVV10 at one k-point, without spin. A cell counts as relaxed if no force is over 0.15 eV/Å. A learned potential proposes how the ions follow a strain or a field, and directions in which it slides are pinned. That can leave one cell's modulus a fifth too high. The moduli are Voigt's averages, an upper bound. Neighbours are counted within 1.32 times the cation's usual distance to its three nearest anions, and their means are over the cations. The mean bond length averages each kind of bond's median. The formation energy is from the elements' crystals and molecules, whose runs had their own cutoff and k-meshes, with no correction. The electrons' responses are plain r²SCAN's. The spectrum is of independent electrons on a finer mesh, with the empty bands raised by HSE06's shift. Tauc's line is fitted where α is 30,000 to 200,000 per cm, and no gap is given where it ends well below the cells' lowest transitions. The index is at 633 nm, from ε∞ in a finite field, with that spectrum's dispersion.", "check_against_measurements": {"summary": "Against measurements on dense films and bulk glasses of oxides and oxynitrides, this method's mean error, and its root-mean-square error in a change, were: density 1% low and 5% (45 cases); Young's modulus 18% low and 21% (29 cases); index 1% high and 3% (34 cases); dielectric constant κ 3% low and 37% (76 cases); Tauc gap 13% low and 23% (31 cases, and 1 with no value). Over amorphous materials of all sorts, they were 1% high and 2% for 50 bond lengths, and 1% high and 13% for 53 coordination numbers. No formation energy or thermal conductivity was compared.", "properties": {"density": {"bar": "met", "least_change_taken_as_resolved": "12%"}, "Young's modulus": {"bar": "missed, with an error in a change of 21% (23% among films), against a bar of 11% and 64% for predicting no change", "least_change_taken_as_resolved": "26%"}, "refractive index": {"bar": "missed, with an error in a change of 4.1% among films, against a bar of 3.5% and 19% for predicting no change", "least_change_taken_as_resolved": "7%"}, "dielectric constant κ": {"bar": "missed, with an error in a change of 37% (45% among films), against a bar of 15% and 90% for predicting no change", "least_change_taken_as_resolved": "45%"}, "Tauc gap": {"bar": "missed, with an error in a change of 23%, against a bar of 9% and 39% for predicting no change", "least_change_taken_as_resolved": "26%"}, "mean bond length": {"bar": "missed, with an error in a change of 2.7% among films, against a bar of 2% and 22% for predicting no change", "least_change_taken_as_resolved": "4%"}, "mean coordination number": {"bar": "missed, with an error in a change of 13% (15% among films), against a bar of 10% and 69% for predicting no change", "least_change_taken_as_resolved": "17%"}}}, "density_g_per_cm3": {"mean": 3.393, "standard_error": 0.034, "cells": 6}, "youngs_modulus_gpa": {"mean": 94.812, "standard_error": 2.233, "cells": 6}, "refractive_index": {"mean": 1.682, "standard_error": 0.006, "cells": 4}, "static_dielectric_constant": {"mean": 8.782, "standard_error": 0.281, "cells": 4}, "tauc_gap_ev": {"mean": 5.715, "standard_error": 0.071, "cells": 4}, "mean_coordination": {"mean": 4.823, "standard_error": 0.061, "cells": 6}, "mean_bond_length_angstrom": {"mean": 1.959, "standard_error": 0.011, "cells": 6}, "formation_energy_ev_per_atom": {"mean": -3.237, "standard_error": 0.006, "cells": 6}, "reuss_lower_bound_on_youngs_modulus_gpa": 85.419, "neighbours": {"Al": {"O": {"number": 4.324, "median_distance_angstrom": 1.78}}, "O": {"Al": {"number": 1.179, "median_distance_angstrom": 1.78}, "Si": {"number": 0.679, "median_distance_angstrom": 1.627}, "Sr": {"number": 0.505, "median_distance_angstrom": 2.634}, "Zr": {"number": 0.551, "median_distance_angstrom": 2.13}}, "Si": {"O": {"number": 4.032, "median_distance_angstrom": 1.627}}, "Sr": {"O": {"number": 7.0, "median_distance_angstrom": 2.634}}, "Zr": {"O": {"number": 6.059, "median_distance_angstrom": 2.13}}}, "spectrum": {"note": "Near and below the gap it includes the defect states that so fast a quench leaves.", "photon_energy_ev": [4.7, 5.2, 5.7, 6.2, 6.7, 7.2, 7.7, 8.2, 8.7], "epsilon_2": [0.0, 0.001, 0.016, 0.103, 0.407, 0.846, 1.321, 1.651, 1.868]}, "notes_on_the_results": {"remarks": ["HSE06's highest filled and lowest empty levels at Γ, which may be a defect's, lie 5.18, 5.45, 5.23, 5.30 eV apart in the cells. It puts the six levels on each side of the gap 1.21 eV further apart, on average, than r²SCAN does.", "Tauc's line is fitted to the cells' mean r²SCAN spectrum of independent electrons, raised by that much, where α is 30,000 to 200,000 cm⁻¹. α first reaches 10,000 cm⁻¹ at 6.05 eV and 100,000 cm⁻¹ at 6.85 eV.", "The cells' own indices are 1.684, 1.675, 1.697, 1.673, and those cells' mean density is 3.346 g/cm³."]}, "run_times": ["melt and quench on the learned potential PET-MAD-S 1.6 (with VASP's single points, to correct its pressure), 6 runs (96 to 104 atoms): 5,725 to 6,380 s each on 4 vCPUs (AMD EPYC).", "r²SCAN+rVV10 relaxation in VASP, 6 runs (96 to 104 atoms): 234 to 790 s each on 16 vCPUs (AMD EPYC, Intel Xeon).", "r²SCAN response to a field in VASP, 4 runs (96 to 103 atoms): 1,134 to 2,473 s each on 16 vCPUs (AMD EPYC, Intel Xeon).", "r²SCAN+rVV10 force constants in VASP, 4 runs (96 to 103 atoms): 555 to 855 s each on 16 vCPUs (AMD EPYC).", "r²SCAN+rVV10 elastic constants in VASP, 6 runs (96 to 104 atoms): 837 to 1,039 s each on 16 vCPUs (AMD EPYC, Intel Xeon).", "HSE06 levels in VASP, 4 runs (96 to 103 atoms): 161 to 220 s each on 16 vCPUs (AMD EPYC).", "r²SCAN optical spectrum in VASP, 4 runs (96 to 103 atoms): 470 to 959 s each on 16 vCPUs (AMD EPYC, Intel Xeon)."]}